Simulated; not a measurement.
{"formula": "HgZnO2", "space_group": "R-3m", "property": "electric field gradients and quadrupole couplings", "method": {"name": "r²SCAN", "program": "dft", "known_error": "These runs use's own PAW data, which differ from the ground state's."}, "notes": ["The gradients are for atoms at rest. Vzz is the tensor's principal value of largest size. A coupling is the size of eQVzz/h, for the isotope's tabulated quadrupole moment Q (Stone, IAEA, INDC(NDS)-0833, 2021).", "Spin–orbit coupling is left out, which can move the gradients at and beside Hg. In our tests it moved some heavy elements' by next to nothing, and Bi's in Bi₂Se₃ by over half.", "We haven't compared a gradient at Hg with measurement, so the known error doesn't cover it.", "The remaining notes are on the crystal's structure and ground state.", "The gap of an oxide of Zn, Cd, In or tetravalent Sn in r²SCAN is often half the real one."], "values": {"sites": {"Hg": {"Vzz_1e21_V_per_m2": -76.0, "asymmetry": 0.0, "Vzz_axis": "along c (towards a neighbouring O)", "isotope": "201Hg", "quadrupole_coupling_size_MHz": 711, "highest_NQR_line_MHz": 355}, "Zn": {"Vzz_1e21_V_per_m2": 2.64, "asymmetry": 0.0, "isotope": "67Zn", "quadrupole_coupling_size_MHz": 7.78, "highest_NQR_line_MHz": 2.33}, "O": {"Vzz_1e21_V_per_m2": 12.4, "asymmetry": 0.0, "isotope": "17O", "quadrupole_coupling_size_MHz": 7.69, "highest_NQR_line_MHz": 2.31}}}, "structure": {"cell": {"a": 3.207, "c": 18.123}, "sites": [["Hg", "3a", 0, 0, 0], ["Zn", "3b", 0, 0, 0.5], ["O", "6c", 0, 0, 0.1095]], "relaxed_in": "r²SCAN", "starting_structure": "a calculated one from the Alexandria database"}, "ground_state": {"method": "r²SCAN", "program": "dft", "energy_above_hull_meV_per_atom": 58, "magnetic_order": "none"}, "run_times": {"this_property": ["r²SCAN single point with electric field gradients (4 atoms, 722 k-points): 5 s on 4 vCPUs (Intel Xeon)."]}}